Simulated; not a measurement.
{"series": "A molecule breaks one of a surface atom's bonds (the proton's relay: none; the surface: Si(110), with one H on each top Si atom; the site: 1; the bond: to *SiH (a chain bond); the atom's end groups: I; the atom's bonds to the solid: 3)", "what_changes": "the etchant", "about": "These values are gathered from the members' own records, and the series may have further members that aren't given here. A pair of members is compared in the methods that have both. The methods disagree on it if two put it in opposite orders, each by more than any stated margin, and it's otherwise too close to tell if one is within that margin. Signs are counted likewise. A percentage is null where the mean size is within the margin. Agreement between methods doesn't show that they're right.", "quantities": [{"quantity": "the largest rise on the whole way from the reactants to the products, any desorption included, in eV", "methods_and_checks": ["Plane-wave PAW DFT on slabs in VASP 6.6.1, with no zero-point terms. A learned potential proposed the structures, r²SCAN+rVV10 converged them, and any other method is a single point on those. Where 17 saddles from the same search were set against experiments, mostly for small molecules on silicon and metals, r²SCAN+rVV10's energy from the gas was off by 0.38 eV on average (70% of their mean size), and too low in 16. Against seven measured activation energies of eliminations from silanes, halodisilanes and germanes in the gas, r²SCAN+rVV10 with zero-point terms was off by 0.18 eV on average (8%), and missed our mark on the changes between like reactions (0.28 eV off, or about 100% of their mean size). On those molecules ωB97M-V (7%) and CCSD(T) (5%) met our marks. The highest step of one atom's removal didn't predict the measured activation energies of eight whole etches of Si and SiO₂, and missed our mark. Three of those, all by halogens or their atoms, had a stage for which no path to a stable product was found, and the other five were off by 0.8 eV on average (about 80%). These checks, and any counts of repeated searches, are from calculations in our DFT code, another code. The quickest 26 of 28 steps that were searched afresh in both codes had the same sort of outcome, though in one a search found only a part of the path. Their r²SCAN+rVV10 barriers and other energies differed by a mean 0.018 eV (under 2%), and by at most 0.05 eV but for two reaction energies (0.13 and 0.28 eV), whose searches probably found different products. The other 2 weren't compared. RPBE has no dispersion term, so can put a state that dispersion binds, as it does a large adsorbed molecule, far too high. The methods' agreement is therefore also counted without it. A value “on a cluster” is a hybrid's on the slab, corrected to the named method on a cluster that is cut from it, and so isn't independent of that hybrid's."], "members": [{"member": "HI", "note": "No saddle was found.", "r²SCAN+rVV10": 1.92, "CCSD(T) on a cluster": 2.06, "HSE06-D3(BJ)": 1.93, "rev-vdW-DF2": 1.8, "RPBE": 2.21, "ωB97M-V on a cluster": 1.96}, {"member": "I₂", "note": "Its own record lists a doubt.", "r²SCAN+rVV10": 2.5, "HSE06-D3(BJ)": 2.26, "rev-vdW-DF2": 2.39, "RPBE": 2.94, "ωB97M-V on a cluster": 2.29}], "agreement": {"margin": 0.03, "all methods but CCSD(T) on a cluster and RPBE and ωB97M-V on a cluster": {"on_each_member's_sign": {"agree": 2, "disagree": 0}, "on_each_pair's_order": {"agree": 1, "disagree": 0}}, "all methods": {"on_each_member's_sign": {"agree": 2, "disagree": 0}, "on_each_pair's_order": {"agree": 1, "disagree": 0}}, "HSE06-D3(BJ) against r²SCAN+rVV10": {"on_each_member's_sign": {"agree": 2, "disagree": 0}, "on_each_pair's_order": {"agree": 1, "disagree": 0}, "mean_difference": -0.115, "mean_absolute_difference_as_percent_of_the_mean_size": 5.7, "mean_absolute_difference_in_changes_between_members_as_percent_of_their_mean_size": 43.1}, "rev-vdW-DF2 against r²SCAN+rVV10": {"on_each_member's_sign": {"agree": 2, "disagree": 0}, "on_each_pair's_order": {"agree": 1, "disagree": 0}, "mean_difference": -0.115, "mean_absolute_difference_as_percent_of_the_mean_size": 5.2, "mean_absolute_difference_in_changes_between_members_as_percent_of_their_mean_size": 1.7}, "RPBE against r²SCAN+rVV10": {"on_each_member's_sign": {"agree": 2, "disagree": 0}, "on_each_pair's_order": {"agree": 1, "disagree": 0}, "mean_difference": 0.365, "mean_absolute_difference_as_percent_of_the_mean_size": 16.5, "mean_absolute_difference_in_changes_between_members_as_percent_of_their_mean_size": 25.9}, "ωB97M-V on a cluster against r²SCAN+rVV10": {"on_each_member's_sign": {"agree": 2, "disagree": 0}, "on_each_pair's_order": {"agree": 1, "disagree": 0}, "mean_difference": -0.085, "mean_absolute_difference_as_percent_of_the_mean_size": 5.7, "mean_absolute_difference_in_changes_between_members_as_percent_of_their_mean_size": 43.1}}}, {"quantity": "the adsorption energy, in eV", "methods_and_checks": ["Plane-wave PAW DFT on slabs in VASP 6.6.1, with no zero-point terms. A learned potential proposed the structures, r²SCAN+rVV10 converged them, and any other method is a single point on those. Where 17 saddles from the same search were set against experiments, mostly for small molecules on silicon and metals, r²SCAN+rVV10's energy from the gas was off by 0.38 eV on average (70% of their mean size), and too low in 16. Against seven measured activation energies of eliminations from silanes, halodisilanes and germanes in the gas, r²SCAN+rVV10 with zero-point terms was off by 0.18 eV on average (8%), and missed our mark on the changes between like reactions (0.28 eV off, or about 100% of their mean size). On those molecules ωB97M-V (7%) and CCSD(T) (5%) met our marks. The highest step of one atom's removal didn't predict the measured activation energies of eight whole etches of Si and SiO₂, and missed our mark. Three of those, all by halogens or their atoms, had a stage for which no path to a stable product was found, and the other five were off by 0.8 eV on average (about 80%). These checks, and any counts of repeated searches, are from calculations in our DFT code, another code. The quickest 26 of 28 steps that were searched afresh in both codes had the same sort of outcome, though in one a search found only a part of the path. Their r²SCAN+rVV10 barriers and other energies differed by a mean 0.018 eV (under 2%), and by at most 0.05 eV but for two reaction energies (0.13 and 0.28 eV), whose searches probably found different products. The other 2 weren't compared. RPBE has no dispersion term, so can put a state that dispersion binds, as it does a large adsorbed molecule, far too high. The methods' agreement is therefore also counted without it. A value “on a cluster” is a hybrid's on the slab, corrected to the named method on a cluster that is cut from it, and so isn't independent of that hybrid's."], "members": [{"member": "HI", "r²SCAN+rVV10": -0.21, "CCSD(T) on a cluster": -0.23, "HSE06-D3(BJ)": -0.31, "rev-vdW-DF2": -0.24, "RPBE": 0.03, "ωB97M-V on a cluster": -0.23}, {"member": "I₂", "note": "Its own record lists a doubt.", "r²SCAN+rVV10": -0.43, "HSE06-D3(BJ)": -0.55, "rev-vdW-DF2": -0.5, "RPBE": -0.02, "ωB97M-V on a cluster": -0.41}], "agreement": {"margin": 0.03, "all methods but CCSD(T) on a cluster and RPBE and ωB97M-V on a cluster": {"on_each_member's_sign": {"agree": 2, "disagree": 0}, "on_each_pair's_order": {"agree": 1, "disagree": 0}}, "all methods": {"on_each_member's_sign": {"agree": 0, "disagree": 0, "too_close_to_tell": 2}, "on_each_pair's_order": {"agree": 1, "disagree": 0}}, "HSE06-D3(BJ) against r²SCAN+rVV10": {"on_each_member's_sign": {"agree": 2, "disagree": 0}, "on_each_pair's_order": {"agree": 1, "disagree": 0}, "mean_difference": -0.11, "mean_absolute_difference_as_percent_of_the_mean_size": 34.4, "mean_absolute_difference_in_changes_between_members_as_percent_of_their_mean_size": 9.1}, "rev-vdW-DF2 against r²SCAN+rVV10": {"on_each_member's_sign": {"agree": 2, "disagree": 0}, "on_each_pair's_order": {"agree": 1, "disagree": 0}, "mean_difference": -0.05, "mean_absolute_difference_as_percent_of_the_mean_size": 15.6, "mean_absolute_difference_in_changes_between_members_as_percent_of_their_mean_size": 18.2}, "RPBE against r²SCAN+rVV10": {"on_each_member's_sign": {"agree": 0, "disagree": 0, "too_close_to_tell": 2}, "on_each_pair's_order": {"agree": 1, "disagree": 0}, "mean_difference": 0.325, "mean_absolute_difference_as_percent_of_the_mean_size": 101.6, "mean_absolute_difference_in_changes_between_members_as_percent_of_their_mean_size": 77.3}, "ωB97M-V on a cluster against r²SCAN+rVV10": {"on_each_member's_sign": {"agree": 2, "disagree": 0}, "on_each_pair's_order": {"agree": 1, "disagree": 0}, "mean_difference": 0.0, "mean_absolute_difference_as_percent_of_the_mean_size": 6.3, "mean_absolute_difference_in_changes_between_members_as_percent_of_their_mean_size": 18.2}}}, {"quantity": "the reaction energy, in eV", "methods_and_checks": ["Plane-wave PAW DFT on slabs in VASP 6.6.1, with no zero-point terms. A learned potential proposed the structures, r²SCAN+rVV10 converged them, and any other method is a single point on those. Where 17 saddles from the same search were set against experiments, mostly for small molecules on silicon and metals, r²SCAN+rVV10's energy from the gas was off by 0.38 eV on average (70% of their mean size), and too low in 16. Against seven measured activation energies of eliminations from silanes, halodisilanes and germanes in the gas, r²SCAN+rVV10 with zero-point terms was off by 0.18 eV on average (8%), and missed our mark on the changes between like reactions (0.28 eV off, or about 100% of their mean size). On those molecules ωB97M-V (7%) and CCSD(T) (5%) met our marks. The highest step of one atom's removal didn't predict the measured activation energies of eight whole etches of Si and SiO₂, and missed our mark. Three of those, all by halogens or their atoms, had a stage for which no path to a stable product was found, and the other five were off by 0.8 eV on average (about 80%). These checks, and any counts of repeated searches, are from calculations in our DFT code, another code. The quickest 26 of 28 steps that were searched afresh in both codes had the same sort of outcome, though in one a search found only a part of the path. Their r²SCAN+rVV10 barriers and other energies differed by a mean 0.018 eV (under 2%), and by at most 0.05 eV but for two reaction energies (0.13 and 0.28 eV), whose searches probably found different products. The other 2 weren't compared. RPBE has no dispersion term, so can put a state that dispersion binds, as it does a large adsorbed molecule, far too high. The methods' agreement is therefore also counted without it. A value “on a cluster” is a hybrid's on the slab, corrected to the named method on a cluster that is cut from it, and so isn't independent of that hybrid's."], "members": [{"member": "HI", "note": "It's to the lowest product found, which is at another bond or site than the path. The path's own is +1.71 eV in r²SCAN+rVV10.", "r²SCAN+rVV10": 1.53, "HSE06-D3(BJ)": 1.35, "rev-vdW-DF2": 1.34, "RPBE": 2.02}, {"member": "I₂", "note": "Its own record lists a doubt. It's to the lowest product found. The path's own is +1.49 eV in r²SCAN+rVV10.", "r²SCAN+rVV10": 0.84, "HSE06-D3(BJ)": 0.48, "rev-vdW-DF2": 0.71, "RPBE": 1.87}], "agreement": {"margin": 0.03, "all methods but RPBE": {"on_each_member's_sign": {"agree": 2, "disagree": 0}, "on_each_pair's_order": {"agree": 1, "disagree": 0}}, "all methods": {"on_each_member's_sign": {"agree": 2, "disagree": 0}, "on_each_pair's_order": {"agree": 1, "disagree": 0}}, "HSE06-D3(BJ) against r²SCAN+rVV10": {"on_each_member's_sign": {"agree": 2, "disagree": 0}, "on_each_pair's_order": {"agree": 1, "disagree": 0}, "mean_difference": -0.27, "mean_absolute_difference_as_percent_of_the_mean_size": 22.8, "mean_absolute_difference_in_changes_between_members_as_percent_of_their_mean_size": 26.1}, "rev-vdW-DF2 against r²SCAN+rVV10": {"on_each_member's_sign": {"agree": 2, "disagree": 0}, "on_each_pair's_order": {"agree": 1, "disagree": 0}, "mean_difference": -0.16, "mean_absolute_difference_as_percent_of_the_mean_size": 13.5, "mean_absolute_difference_in_changes_between_members_as_percent_of_their_mean_size": 8.7}, "RPBE against r²SCAN+rVV10": {"on_each_member's_sign": {"agree": 2, "disagree": 0}, "on_each_pair's_order": {"agree": 1, "disagree": 0}, "mean_difference": 0.76, "mean_absolute_difference_as_percent_of_the_mean_size": 64.1, "mean_absolute_difference_in_changes_between_members_as_percent_of_their_mean_size": 78.3}}}]}